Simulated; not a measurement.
{"reaction": "[TiOCl₂(OH)₂(H₂O)]²⁻ + Cl⁻ + H⁺ ⇌ [TiOCl₃(OH)]²⁻ + 2 H₂O", "what": "Exchange of hydroxide, oxide or water for Cl⁻, and a proton, to give Ti(IV) with 3 × chloride, at a net charge of −2", "ligand": {"name": "chloride", "as_a_neutral_molecule": "HCl", "SMILES_without_its_movable_protons,_and_with_its_donors_numbered": "[Cl-:1]"}, "about": "An equilibrium in water at 25 °C and infinite dilution, of the sort that decides what wet etches, cleans and polishes dissolve and keep in solution. A complex here has one central atom, and is given in its lowest form found, with whatever number of bound waters that has. Ions and ligands are crossed to fill series, so many of these species would really precipitate, polymerise or react further, or form too slowly to be seen, and none of that is considered.", "series": ["Exchange of hydroxide, oxide or water for Cl⁻, and a proton, to give M(IV) with 3 × chloride, at a net charge of −2", "Exchange of hydroxide, oxide or water for L, with a charge of −1, and a proton, to give Ti(IV) with 3 × L, at a net charge of −2", "Exchange of hydroxide, oxide or water for Cl⁻, and a proton, to give Ti(IV) with n × chloride, at a net charge of −2", "Exchange of hydroxide, oxide or water for Cl⁻, and a proton, to give Ti(IV) with 3 × chloride, at a net charge of q"], "method": {"solvent": "There are two models of the water, both inside a continuum. The fuller one gives each solute 12 explicit outer waters, beyond any that are bound to its centre. The other has no outer waters. The continuum has no hydrogen bonds, and hydrates small or highly charged ions too weakly, so without outer waters a reaction that neutralises charge is often too favourable by many powers of ten.", "structures": "The learned potential OrbMol-v2, with a cheap continuum and corrections from DFT, searched the number of bound waters, the donors, the protons' places, the shape and the conformation. The lowest forms were then relaxed in B3LYP-D4 by PySCF, in C-PCM water with SMD's radii, with def2-SVP on H to F, def2-TZVP on heavier atoms (less the main groups' f functions), and diffuse functions on N, chalcogens and halogens. They were ranked by their free energy in ωB97M-V, the main method, less 8 kJ/mol for each bound water, which is our estimate of its gain from outer waters. The lowest was given outer waters, as were any close second and any likely form with one or two more bound waters, which may last only among outer ones. The lowest of those was then taken, by that method and the potential's vibrations, or by DFT's own where those were in doubt. It's used in every method. The model with no outer waters uses the form from which that cluster was begun, which needn't be its own lowest. Except under its clusters, a species is described below as it is with no outer waters.", "outer_waters": "The learned potential searched about 250 arrangements of the outer waters on that form, and B3LYP-D4 relaxed the whole of the likeliest cluster in which the solute keeps its protons and ligands. Its vibrations are from one-sided differences of DFT's forces, less the potential's estimate of their anharmonic error. A solute X has the chemical potential of X(H₂O)₁₂, less that of (H₂O)₁₂ at a twelfth of the liquid's concentration. One minimum so stands for the liquid's many arrangements. Bound waters may come off as it relaxes, which leaves more than 12 outer ones, and those further ones are subtracted at water's own chemical potential. The solute's conformation isn't searched again among the waters, so it may keep an inner hydrogen bond that they would really open. A free ligand, or an ion with only water's ligands, usually has the mean of two or three independent searches. Any CCSD(T) value with outer waters is ωB97M-V's, plus what CCSD(T) changes in the reaction without them, in which each proton is for this counted as H₃O⁺ less H₂O. There is none if a species has another form among the waters.", "free_energies": "All methods share the terms for nuclear motion: a rigid rotor with B3LYP-D4's unscaled harmonic vibrations, from differences of its forces, with Grimme's free-rotor entropy for modes under about 100 cm⁻¹. Small imaginary wavenumbers, which waters' nearly free turns often give, count as real. The terms include the spin's multiplicity and the symmetry number, which for a complex and its clusters is that of its donors on the nearest ideal polyhedron, halved if it's chiral and its ligand isn't. A linear complex has the whole molecule's, if that is larger. Other forms, conformers and orbital degeneracy aren't counted. Solutes are at 1 mol/L, and water is the pure liquid.", "stand_ins": "So it searched again, with a closed-shell element standing in for the centre, for the forms and outer waters of [TiOCl₂(OH)₂]²⁻, and for the forms and outer waters of [TiOCl₃(OH)]²⁻. DFT relaxed both results with the real element, and the second was taken if it was clearly lower or a new form.", "energies": "Final energies are single points by PySCF, in the def2-TZVPD basis with density fitting, in SMD's continuum of water at 25 °C, with SMD18's radii for Br and I and at least 2 Å for each metal. Elements past Kr have def2's scalar-relativistic core potentials, and there is no other relativity, no spin–orbit coupling and no counterpoise correction. The second continuum is C-PCM, with 1.2 times the van der Waals radii (1.32 Å for H, and at least 2.4 Å for metals) and no surface tensions. The values in a vacuum are on the same structures. There most ions with two or more negative charges don't bind their last electrons, which only the basis holds in. CCSD(T) is a composite estimate of its basis limit in a vacuum, with ωB97M-V's solvation energy added: Hartree–Fock in quadruple zeta, MP2's correlation extrapolated from triple and quadruple zeta (both by PySCF), and Psi4's DLPNO-CCSD(T) less its local MP2 in triple zeta, with its normal cut-offs, but for a tight one on pairs and looser ones on triples. The bases are jun-cc-pV(n+d)Z for H, B to F and Al to Cl, cc-pwCVnZ for the d block, and aug-cc-pwCVnZ less its highest diffuse shell for the heavier p block, with core potentials from Cu on. The d block's outer cores and the heavier p block's d shells are correlated, and other cores are frozen. On 14 small reactions of ours, the local approximation was 0.014 eV (0.6% of their mean size) from canonical CCSD(T) on average, and at most 0.04 eV (3%), and bound every complex a little too weakly. The local approximation can err more for a metal's oxo ions than for other species. On seven such reactions it was within 0.04 eV of canonical CCSD(T) for four, and off by 1.0, 2.2 and 2.3 powers of ten for the rest, the last being for HMnO₄'s pKa with no outer waters, which it puts at −2.0 against the canonical −4.3 (about 50% off).", "water": "With outer waters, a water molecule's chemical potential is the step from (H₂O)₁₂ to (H₂O)₁₃, by the means of about 16 searches of each. Without them, it's that of one molecule in the continuum, at 55.34 mol/L.", "protons": "With outer waters, the proton's chemical potential is calculated, as the step from (H₂O)₁₂ to H⁺(H₂O)₁₂. Without them it isn't calculated: its hydration free energy is −1112.5 kJ/mol, which Tissandier and colleagues derived from measurements (as given by Kelly, Cramer and Truhlar, J. Phys. Chem. B 111, 408).", "properties": "Charges, spins and Wiberg's bond orders are of ωB97M-V's orbitals in SMD, in intrinsic atomic orbitals that are built on the free atoms' Hartree–Fock orbitals. The frontier levels are that calculation's too, where the lowest empty one is often a diffuse state, and the dipole is about the centre of mass.", "tests": "Of 464 species that were searched again with twice the starts, 13 came out over 14 kJ/mol lower with outer waters, which is 2.5 powers of ten in a constant, and 13 as much higher. The largest fall was 25 kJ/mol. Of 925 searches of outer waters on ions that had several, 1 ended over 25 kJ/mol above their middle one, or the lower of two. Such a stray is left out, but wouldn't be noticed in a complex with a ligand, which nearly always has only one. In 189 reactions with no outer waters, ωB97M-V/def2-QZVPPD was 2.9 kJ/mol from the main method on average (4.2% of their free energies' mean size). In 189 reactions with no outer waters, ωB97M-V by Psi4 was 0.9 kJ/mol from the main method on average (1.3% of their free energies' mean size).", "runs": "The runs below include those on rival forms, whose warnings needn't apply to the forms that are used."}, "doubts": ["Some of these results are doubtful; see the notes after them."], "results": [{"model": "with 12 outer waters", "equation": "[TiOCl₂(OH)₂(H₂O)]²⁻ + Cl⁻ + H⁺ ⇌ [TiOCl₃(OH)]²⁻ + 2 H₂O", "known_error": "We found too few measured constants of this sort to check it. As a rough guide, this is the check of our binding constants. Against 553 binding constants that were measured, or follow from measured constants, ωB97M-V's values with 12 outer waters were 2.5 powers of ten off on average (50% of their mean size), with a mean error of +1.8.", "scatter": "Independent searches of one solute's outer waters scatter by about 6 kJ/mol, which here is a standard deviation of about 1.5 in the value.", "log₁₀ K of exchange": {"ωB97M-V": -0.3, "PBE0-D3(BJ)": 0.6, "r²SCAN-D4": -2.1}, "agreement": "The 3 methods differ in sign, and span 2.7. They share the structures and the model of the water, whose errors aren't in that spread."}, {"model": "with no outer waters", "equation": "[TiOCl₂(OH)₂]²⁻ + Cl⁻ + H⁺ ⇌ [TiOCl₃(OH)]²⁻ + H₂O", "known_error": "We found too few measured constants of this sort to check it. As a rough guide, this is the check of our binding constants. Against 553 binding constants that were measured, or follow from measured constants, ωB97M-V's values with no outer waters were 9.3 powers of ten off on average (185% of their mean size), with a mean error of +9.3.", "log₁₀ K of exchange": {"ωB97M-V": 8.6, "PBE0-D3(BJ)": 11.9, "r²SCAN-D4": 10.6, "LC-ωPBE-D3(BJ)": 12.0, "CCSD(T)": 12.8}, "agreement": "The 5 methods agree in sign, and span 4.2, or 49% of ωB97M-V's value. They share the structures and the model of the water, whose errors aren't in that spread.", "in_another_continuum": {"ωB97M-V in C-PCM": 6.8}}], "free_energy's_parts_kJ_per_mol": {"ωB97M-V energy in a vacuum": -1494.0, "ωB97M-V SMD solvation": 287.0, "the protons' cited hydration": 1112.5, "B3LYP-D4 nuclear motion, with spin and symmetry": 45.4, "total with no outer waters": -49.1, "ωB97M-V change to the model with outer waters": 50.9, "total with 12 outer waters": 1.8}, "species": [{"species": "[TiOCl₂(OH)₂]²⁻", "spin": "singlet", "coordination_number": 5, "shape": "distorted trigonal bipyramidal", "opposite_each_other": ["Cl and Cl"], "bonds_to_the_centre": [{"donor": "Cl", "B3LYP-D4_lengths_Å": [2.433, 2.557], "ωB97M-V_bond_orders": [0.56, 0.43]}, {"donor": "O", "B3LYP-D4_lengths_Å": [1.674], "ωB97M-V_bond_orders": [1.74]}, {"donor": "OH", "B3LYP-D4_lengths_Å": [1.929, 1.929], "ωB97M-V_bond_orders": [0.68, 0.68]}], "ωB97M-V_charges_e": {"Ti": 1.28, "Cl, on average": -0.66, "OH, on average": -0.57, "O": -0.81}, "most_positive_proton": {"on": "O", "ωB97M-V_charge_e": 0.378, "B3LYP-D4_bond_length_Å": 0.968}, "ωB97M-V_levels_eV": {"highest filled": -9.515, "lowest empty": 0.767}, "ωB97M-V_dipole_D": 3.54, "ωB97M-V_SMD_solvation_energy_kJ_per_mol": -809.6, "CCSD_T1_diagnostic": 0.0243, "B3LYP-D4_zero_point_energy_kJ_per_mol": 77.3, "symmetry_number": 2, "searched": {"relaxations by the learned potential": 396, "constitutions ranked by DFT": 22, "forms that DFT began to relax": 13}, "forms_compared_with_outer_waters": {"about": "Each is from its own search, and as DFT left it. Their free energies are by ωB97M-V and the learned potential's vibrations, and are unsure by about 10 kJ/mol. ", "forms": [{"form": "[TiOCl₂(OH)₂(H₂O)]²⁻", "spin": "singlet", "shape": "octahedral", "donors": {"Cl": 2, "OH": 2, "O": 1, "H₂O": 1}, "free_energy_kJ_per_mol": 0}, {"form": "[TiOCl₂(OH)₂]²⁻", "spin": "singlet", "shape": "trigonal bipyramidal", "donors": {"Cl": 2, "OH": 2, "O": 1}, "free_energy_kJ_per_mol": 8}]}, "its_clusters_with_outer_waters": [{"its_form_in_this_cluster": {"form": "[TiOCl₂(OH)₂(H₂O)]²⁻", "spin": "singlet", "shape": "octahedral", "donors": {"Cl": 2, "OH": 2, "O": 1, "H₂O": 1}}, "hydrogen_bonds_given_to_the_outer_waters": 3, "hydrogen_bonds_taken_from_them": 9, "ωB97M-V_charge_on_them_e": -0.36, "B3LYP-D4_bonds_to_the_centre_Å": {"Cl": [2.641, 3.18], "O": [1.687], "OH": [1.866, 1.918], "H₂O": [2.117]}, "ωB97M-V_chemical_potential_less_that_with_no_outer_waters_kJ_per_mol": -24.4}]}, {"species": "Cl⁻", "spin": "singlet", "ωB97M-V_most_negative_donor's_charge_e": -1.0, "ωB97M-V_levels_eV": {"highest filled": -8.9, "lowest empty": 2.17}, "ωB97M-V_dipole_D": 0.0, "ωB97M-V_SMD_solvation_energy_kJ_per_mol": -269.7, "CCSD_T1_diagnostic": 0.0066, "B3LYP-D4_zero_point_energy_kJ_per_mol": 0.0, "symmetry_number": 1, "its_clusters_with_outer_waters": [{"hydrogen_bonds_given_to_the_outer_waters": 0, "hydrogen_bonds_taken_from_them": 4, "ωB97M-V_charge_on_them_e": -0.25, "ωB97M-V_chemical_potential_less_that_with_no_outer_waters_kJ_per_mol": -32.2}, {"hydrogen_bonds_given_to_the_outer_waters": 0, "hydrogen_bonds_taken_from_them": 4, "ωB97M-V_charge_on_them_e": -0.27, "ωB97M-V_chemical_potential_less_that_with_no_outer_waters_kJ_per_mol": -30.5}, {"hydrogen_bonds_given_to_the_outer_waters": 0, "hydrogen_bonds_taken_from_them": 4, "ωB97M-V_charge_on_them_e": -0.26, "ωB97M-V_chemical_potential_less_that_with_no_outer_waters_kJ_per_mol": -31.9}]}, {"species": "[TiOCl₃(OH)]²⁻", "spin": "singlet", "coordination_number": 5, "shape": "distorted square pyramidal", "opposite_each_other": ["Cl and Cl"], "bonds_to_the_centre": [{"donor": "Cl", "B3LYP-D4_lengths_Å": [2.417, 2.434, 2.478], "ωB97M-V_bond_orders": [0.58, 0.56, 0.51]}, {"donor": "O", "B3LYP-D4_lengths_Å": [1.656], "ωB97M-V_bond_orders": [1.84]}, {"donor": "OH", "B3LYP-D4_lengths_Å": [1.92], "ωB97M-V_bond_orders": [0.71]}], "ωB97M-V_charges_e": {"Ti": 1.18, "Cl, on average": -0.63, "OH": -0.54, "O": -0.74}, "most_positive_proton": {"on": "O", "ωB97M-V_charge_e": 0.38, "B3LYP-D4_bond_length_Å": 0.969}, "ωB97M-V_levels_eV": {"highest filled": -9.243, "lowest empty": 0.732}, "ωB97M-V_dipole_D": 2.46, "ωB97M-V_SMD_solvation_energy_kJ_per_mol": -761.5, "CCSD_T1_diagnostic": 0.0243, "B3LYP-D4_zero_point_energy_kJ_per_mol": 48.6, "symmetry_number": 1, "searched": {"relaxations by the learned potential": 528, "constitutions ranked by DFT": 24, "forms that DFT began to relax": 19}, "other_forms": [{"form": "[TiOCl₃(OH)(H₂O)]²⁻", "spin": "singlet", "shape": "octahedral", "donors": {"Cl": 3, "OH": 1, "O": 1, "H₂O": 1}, "free_energy_above_it_with_no_outer_waters_kJ_per_mol": {"ωB97M-V": 6.8, "PBE0-D3(BJ)": 10.1, "r²SCAN-D4": 5.8, "LC-ωPBE-D3(BJ)": 9.5}}], "B3LYP-D4_harmonic_wavenumbers_cm⁻¹": "57 121 146 168 194 205 227 247 266 283 318 540 633 931 3797", "B3LYP-D4_atoms_Å": "Ti 0.000 0.000 0.000; Cl 0.565 0.701 -2.309; Cl -0.825 2.246 0.341; Cl -1.332 -0.699 1.913; O -0.478 -1.674 -0.809; O 1.530 -0.090 0.626; H -0.067 -1.815 -1.675", "forms_compared_with_outer_waters": {"about": "Each is from its own search, and as DFT left it. Their free energies are by ωB97M-V and the learned potential's vibrations, and are unsure by about 10 kJ/mol. ", "forms": [{"form": "[TiOCl₃(OH)]²⁻", "spin": "singlet", "shape": "square pyramidal", "donors": {"Cl": 3, "OH": 1, "O": 1}, "free_energy_kJ_per_mol": 0}, {"form": "[TiOCl₃(OH)(H₂O)]²⁻", "spin": "singlet", "shape": "octahedral", "donors": {"Cl": 3, "OH": 1, "O": 1, "H₂O": 1}, "free_energy_kJ_per_mol": 4}]}, "its_clusters_with_outer_waters": [{"hydrogen_bonds_given_to_the_outer_waters": 1, "hydrogen_bonds_taken_from_them": 9, "ωB97M-V_charge_on_them_e": -0.42, "B3LYP-D4_bonds_to_the_centre_Å": {"Cl": [2.424, 2.461, 2.545], "O": [1.647], "OH": [1.873]}, "ωB97M-V_chemical_potential_less_that_with_no_outer_waters_kJ_per_mol": -7.0}], "the_first_cluster's_B3LYP-D4_atoms_Å": "Ti 0.000 0.000 0.000; Cl 0.153 1.742 -1.848; Cl -1.657 1.551 0.950; Cl -0.916 -1.662 1.507; O 0.248 -1.299 -1.326; O 1.458 0.315 0.698; H 1.134 -1.434 -1.744; O 0.768 -3.779 -3.825; H 0.496 -4.060 -2.921; H 0.090 -3.103 -4.030; O -2.438 0.723 -3.533; H -2.089 -0.199 -3.625; H -1.689 1.201 -3.128; O 2.521 -1.816 -2.799; H 2.364 -1.039 -3.383; H 2.027 -2.550 -3.232; O 2.350 2.343 2.402; H 2.089 1.595 1.823; H 1.646 3.010 2.239; O -3.907 0.576 -1.203; H -3.297 1.006 -0.574; H -3.431 0.626 -2.070; O 1.851 0.468 -4.248; H 1.311 0.883 -3.543; H 1.210 0.226 -4.934; O -2.872 -3.619 -2.196; H -3.589 -4.205 -2.481; H -3.246 -3.047 -1.472; O -0.269 -4.070 -1.230; H -1.204 -4.080 -1.527; H -0.092 -3.111 -1.093; O -3.657 -1.975 -0.215; H -3.775 -1.068 -0.595; H -2.856 -1.902 0.341; O -1.291 -1.763 -3.547; H -0.749 -1.549 -2.745; H -1.935 -2.425 -3.212; O 0.233 4.092 1.756; H 0.525 4.383 0.860; H -0.408 3.380 1.566; O 1.068 4.656 -0.831; H 0.521 5.314 -1.288; H 0.789 3.797 -1.211"}], "notes_on_the_results": {"doubts": ["[TiOCl₂(OH)₂]²⁻: Other clusters with outer waters were dropped as DFT relaxed them (in 1 attempt, a ligand came off the centre), so any that lasted may be untypical."]}, "run_times": ["a search by a learned potential (OrbMol-v2, with a cheap continuum), with single points by B3LYP-D4 in C-PCM water in PySCF, 3 runs (3 to 14 atoms): 18 to 227 s each on 8 vCPUs (AMD EPYC).", "relaxation of the likeliest forms by B3LYP-D4 in C-PCM water, in PySCF, 6 runs (10 to 14 atoms): 47 to 356 s each on 8 vCPUs (AMD EPYC, Intel Xeon).", "a search by a learned potential (OrbMol-v2, with a cheap continuum), with single points and forces by B3LYP-D4 in C-PCM water in PySCF, 2 runs (13 to 14 atoms): 176 to 209 s each on 8 vCPUs (AMD EPYC).", "a search by a learned potential (OrbMol-v2, with a cheap continuum and a closed-shell stand-in for the centre), with single points and forces by B3LYP-D4 in C-PCM water in PySCF, 2 runs (13 to 14 atoms): 143 to 172 s each on 8 vCPUs (AMD EPYC).", "relaxation of the likeliest forms by B3LYP-D4 in C-PCM water, in PySCF (3 atoms): 17 s on 4 vCPUs (AMD EPYC).", "vibrations by B3LYP-D4 in C-PCM water, in PySCF, 3 runs (3 to 8 atoms): 5 to 163 s each on 4 vCPUs (AMD EPYC).", "def2-TZVPD single points in PySCF, in four functionals in SMD water, and in ωB97M-V also in C-PCM and a vacuum, 7 runs (1 to 10 atoms): 9 to 288 s each on 4 vCPUs (AMD EPYC).", "a search for forms with more bound waters by a learned potential (OrbMol-v2, with a cheap continuum), with single points by B3LYP-D4 in C-PCM water in PySCF, 2 runs (13 to 14 atoms): 45 to 62 s each on 8 vCPUs (AMD EPYC).", "a search of outer waters by a learned potential (OrbMol-v2, with a cheap continuum), 7 runs (37 to 47 atoms): 401 to 877 s each on 32 vCPUs (AMD EPYC, Intel Xeon).", "relaxation with outer waters by B3LYP-D4 in C-PCM water, in PySCF, 11 runs (37 to 47 atoms): 310 to 1,723 s each on 16 vCPUs (AMD EPYC, Intel Xeon).", "a search of outer waters by a learned potential (OrbMol-v2, with a cheap continuum), with a closed-shell stand-in for the centre, 4 runs (43 to 47 atoms): 593 to 1,240 s each on 32 vCPUs (AMD EPYC, Intel Xeon).", "def2-TZVPD single points in PySCF, in three functionals in SMD water, 4 runs (43 to 47 atoms): 666 to 1,213 s each on 16 vCPUs (AMD EPYC).", "vibrations with outer waters by B3LYP-D4 in C-PCM water, in PySCF, 7 runs (37 to 47 atoms): 642 to 2,288 s each on 32 vCPUs (AMD EPYC, Intel Xeon).", "single point by B3LYP-D4 in C-PCM water, in PySCF (1 atoms): 11 s on 4 vCPUs (AMD EPYC).", "def2-TZVPD single points in PySCF, in three functionals in SMD water, 3 runs (37 atoms): 535 to 639 s each on 8 vCPUs (AMD EPYC, Intel Xeon).", "vibrations by B3LYP-D4 in C-PCM water, in PySCF (10 atoms): 86 s on 16 vCPUs (AMD EPYC)."]}